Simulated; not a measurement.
{"formula": "CaCu2F8", "space_group": "I422", "property": "band gap under pressure", "method": {"name": "r²SCAN, from cells of slightly less and more volume with the shape and atoms relaxed, at 0 K", "program": "dft", "known_error": "In our tests of r²SCAN on nine mostly stiff crystals without moments, the gap's dE/d ln V was on average 1.0 eV from the measured one and its dE/dP 7 meV per GPa, though a soft crystal's error per GPa can be many times that."}, "notes": ["The remaining notes are on the crystal's structure and ground state.", "In our tests on oxides and fluorides of Cu or Ag that is beyond divalent, the gap in r²SCAN was typically 45 to 65% narrower than HSE06's, which may itself be too wide."], "caution": "Some of these results are doubtful; see the notes after them.", "structure": {"cell": {"a": 5.328, "c": 10.213}, "sites": [["Ca", "2a", 0, 0, 0], ["Cu", "4d", 0, 0.5, 0.25], ["F", "16k", 0.1607, 0.327, 0.8698]], "relaxed_in": "r²SCAN", "starting_structure": "a calculated one from the Alexandria database"}, "values": {"gap_slope_with_pressure_meV_per_GPa": null, "gap_slope_with_log_volume_eV": null, "least_direct_gap_slope_with_log_volume_eV": null, "hydrostatic_bulk_modulus_GPa": 38.6}, "ground_state": {"method": "r²SCAN", "program": "dft", "energy_above_hull_meV_per_atom": 75, "band_gap_eV": 1.76, "magnetic_order": "none"}, "notes_on_the_results": {"notes": ["With 2% less and more volume (steps of 0.02 in ln V), and the shape and atoms relaxed, the pressure changes by +0.81 and −0.73 GPa, which is a bulk modulus of 38.6 GPa. Each 1% of volume changes a by 0.40% and c by 0.21%.", "The r²SCAN gap changes by −26 meV when squeezed and by +1 meV when stretched. Those make no single slope. The squeezed side alone gives a dE/d ln V of 1.29 eV and the stretched side 0.04, and neither counts as a result.", "The least direct gap changes by −19 meV when squeezed and by 0 meV when stretched. Those make no single slope. The squeezed side alone gives a dE/d ln V of 0.93 eV and the stretched side 0.02, and neither counts as a result.", "The remaining notes are on the crystal's structure and ground state.", "The crystal's relaxation began in space group I222 with 11 atoms in the primitive cell, and ended within 0.03 Å of the higher symmetry of space group I422."]}, "run_times": {"this_property": ["r²SCAN relaxation in a fixed cell, 8 runs (11 atoms, 245 k-points): from 9 s (1 step) to 18 s (5 steps) on 16 vCPUs (AMD EPYC), summing to 1.7 min.", "r²SCAN single point with band energies, 3 runs (11 atoms, 72 k-points, bands at 32 k-points): 10 to 14 s each on 4 vCPUs (AMD EPYC), summing to 36 s.", "Together these used 30 vCPU-minutes."]}}